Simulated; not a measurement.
{"formula": "La4Sb2AsN2", "space_group": "C2/m", "property": "Bader charges", "method": {"name": "r²SCAN+rVV10, with Bader's analysis of the density", "program": "our DFT code", "known_error": "In our tests on over 100 crystals, our DFT code's and VASP's mean charges of an element differed by 0.01 e in the median, and by about 0.3 e at most, in perchlorates, where our DFT code's match a calculation with all the electrons."}, "notes": ["Sites are numbered by element in the order of the structure's list, and are given only where an element's atoms differ by 0.05 e or more.", "A Bader charge is not an oxidation state: in a salt it's usually smaller, and in an alloy it also counts how the atoms share the space.", "Our own script averages the atoms' charges, and gives any maximum of the density on a bond between two like atoms of a non-metal or metalloid to those atoms.", "Electrons between the atoms, as in an electride, count as an atom's unless the density has a maximum there.", "The values leave out spin–orbit coupling."], "structure": {"cell": {"a": 16.325, "b": 4.251, "c": 9.034, "beta": 120.17}, "sites": [["La", "4i", 0.224, 0, 0.1351], ["La", "4i", 0.4786, 0, 0.2122], ["Sb", "4i", 0.0966, 0, 0.5615], ["As", "2a", 0, 0, 0], ["N", "4i", 0.3228, 0, 0.0175]], "relaxed_in": "r²SCAN+rVV10", "starting_structure": "a calculated one from the Alexandria database"}, "values": {"mean_charges_e": {"La": 1.72, "Sb": -0.95, "As": -1.66, "N": -1.65}, "charges_of_unlike_sites_e": {"La1": 1.78, "La2": 1.66}, "mean_basin_volumes_Å3": {"La": 24.9, "Sb": 48.3, "As": 38.6, "N": 16.7}}, "ground_state": {"method": "r²SCAN+rVV10", "program": "our DFT code", "energy_above_hull_meV_per_atom": 60, "magnetic_order": "none"}, "run_times": {"this_property": ["Our DFT code, r²SCAN+rVV10 single point with Bader charges (9 atoms, 360 k-points): 21 s on 16 vCPUs (AMD EPYC)."]}}